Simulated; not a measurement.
{"formula": "LaMgNi2Zn2", "space_group": "P-3m1", "property": "orbital make-up of the electronic states", "method": {"name": "r²SCAN, with Löwdin's projections of the states", "program": "our DFT code", "known_error": "In our tests on 61 crystals, our DFT code and VASP agreed within 0.05 eV on a centre and 1 point on a share nine times in ten, but another choice of orbitals often changes a share by 10 to 60% of itself, and typically moves a centre by 0.1 eV, or by 0.3 for an early metal's d and 0.7 for a metal's p."}, "notes": ["Our DFT code projects the states on free atoms' orbitals, made orthogonal by Löwdin's method, and our own script averages over energy, so counts and shares are approximate.", "A shell's centre is the mean energy of the middle 80% of its filled states, over all its element's atoms, and its marks are the means around their 10% and 90% points. Its count includes its share of the bonds, so a formally empty shell has one too.", "In our tests against measurement (in arXiv:1505.05245 and arXiv:2007.11150), r²SCAN put the d states of Zn and Cd 1.6 to 3.2 eV too high.", "Energies are from the Fermi level, and states are counted down to −12 eV, or −17 for La 5d and Zn 3d. A shell may have gaps between its marks, so its centre is a mean and needn't be a level. Weight in a distant band can pull a mark far out, and the centre too.", "Densities of states are of both spins, and are converged to about 5%, except beside narrow peaks and in dips. Those at the Fermi level are averaged over about 0.1 eV, so beside a steep edge they take in its tail.", "The d shell of La is wide enough to take in part of the neighbours' states, so its weight in the filled states and at the Fermi level can be too high.", "The f shell of La is empty in the free atom, so its count is mixed in from other states, and its weight in the filled states and at the Fermi level depends much on the projection."], "caution": "Some of these results are doubtful; see the notes after them.", "values": {"filled_shells": {"La 5d": {"electrons_per_atom": 2.5, "centre_eV": -2.01, "lower_mark_eV": -5.0, "upper_mark_eV": -0.4}, "La 4f": {"electrons_per_atom": 0.2, "centre_eV": -1.31, "lower_mark_eV": -3.7, "upper_mark_eV": -0.2}, "Ni 3d": {"electrons_per_atom": 9.0, "centre_eV": -1.62, "lower_mark_eV": -2.6, "upper_mark_eV": -1.0}, "Zn 3d": {"electrons_per_atom": 10.0, "centre_eV": -7.36, "lower_mark_eV": -7.5, "upper_mark_eV": -7.2}}, "states_at_the_fermi_level_per_eV_per_atom": 0.41, "mean_states_per_eV_per_atom_in_ranges_from_the_fermi_level": {"−1.5 to 0 eV": 1.23, "−0.3 to 0 eV": 0.39, "0 to 0.3 eV": 0.55, "0 to 1.5 eV": 0.61}, "shares_at_the_fermi_level_percent": {"Ni 3d": 29, "La 5d": 25, "La 4f": 3, "Zn 3d": 1, "the rest": 43}, "states_at_the_fermi_level_per_eV_per_atom_of_its_element": {"La 5d": 0.61, "La 4f": 0.084, "Ni 3d": 0.36, "Zn 3d": 0.007}}, "structure": {"cell": {"a": 4.248, "c": 6.769}, "sites": [["La", "1a", 0, 0, 0], ["Mg", "1b", 0, 0, 0.5], ["Ni", "2d", "1/3", "2/3", 0.3093], ["Zn", "2d", "1/3", "2/3", 0.6834]], "relaxed_in": "r²SCAN", "starting_structure": "a calculated one from the Alexandria database"}, "ground_state": {"method": "r²SCAN", "program": "our DFT code", "energy_above_hull_meV_per_atom": 48, "magnetic_order": "none"}, "notes_on_the_results": {"notes": ["Within 1.5 eV of the Fermi level the density of states, per eV and atom and averaged over about 0.1 eV, is highest (4.27) at −1.45 eV. It stays above half of that from −1.63 to −1.23 eV, which reaches beyond those 1.5 eV. Within 1.5 eV of the Fermi level it is lowest (0.33) at the upper end of that range.", "The rest of the states lies in shells that aren't named, such as most elements' outer s, or in no orbital, as between the atoms. At the Fermi level it is so large that the named shells are a poor description. Most metals' empty p shells aren't projected on, so their neighbours' counts and shares take in part of that weight."]}, "run_times": {"this_property": ["Our DFT code, r²SCAN single point with density of states (6 atoms, 600 k-points, 3,240-point k-mesh for the density of states): 12 s on 16 vCPUs (AMD EPYC)."]}}